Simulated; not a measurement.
{"formula": "Y2Ge", "space_group": "P-62m", "property": "a calculation that gave no result", "of": {"calculation": "magnetocrystalline anisotropy", "settings": {"functional": "r2SCAN", "self-consistent": false}}, "method": {"name": "magnetocrystalline anisotropy, for the crystal as relaxed in r²SCAN", "program": "dft"}, "notes": ["The remaining notes are on the crystal's structure and ground state.", "r²SCAN can give a metal moments that are too large, or that the real one lacks, and can choose the wrong order."], "structure": {"cell": {"a": 7.931, "c": 4.27}, "sites": [["Y", "3f", 0.4097, 0, 0], ["Y", "3g", 0.7452, 0, 0.5], ["Ge", "1a", 0, 0, 0], ["Ge", "2d", "1/3", "2/3", 0.5]], "relaxed_in": "r²SCAN", "starting_structure": "a calculated one from the Open Quantum Materials Database"}, "ground_state": {"method": "r²SCAN", "program": "dft", "energy_above_hull_meV_per_atom": 38, "magnetic_order": "ferromagnetic"}, "notes_on_the_results": {"notes": ["The anisotropy is not settled, since the spins' response to spin–orbit coupling could not be solved."]}, "run_times": {"this_calculation": ["r²SCAN single point with force-theorem magnetic anisotropy, stopped by an error (9 atoms, 225 k-points, spin-polarised): 86 s on 16 vCPUs (AMD EPYC)."]}}